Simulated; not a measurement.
{"formula": "La4As2PTe", "space_group": "P2/m", "property": "relaxed structure and formation energy", "method": {"name": "r²SCAN+rVV10", "program": "dft"}, "notes": ["A learned potential took the relaxation's first steps, and DFT finished it. No distortion of lower symmetry was looked for, except any that an order of spins or orbitals brings, so the crystal may be unstable against one.", "The values with spin–orbit coupling rest on a further run, with no atom moved. All the others leave it out.", "The hull is built from a list of measured and predicted phases of these elements, in the same method. Most of those were relaxed by a learned potential and then loosely by DFT, which in a few left the potential's cell as it was.", "The states at the Fermi level are averaged over about 0.1 eV.", "A label such as La1 counts that element's sites, in the structure's order.", "The formation energy is relative to double hcp La, grey As, black P (measured enthalpies usually start from red P or else from white P, which lies higher) and trigonal Te.", "Our list of phases has no other structure of this formula, so none was compared."], "structure": {"cell": {"a": 7.597, "b": 4.382, "c": 7.631, "beta": 109.25}, "sites": [["La", "2m", 0.247, 0, 0.7608], ["La", "2n", 0.2374, 0.5, 0.233], ["As", "1a", 0, 0, 0], ["As", "1f", 0, 0.5, 0.5], ["P", "1e", 0.5, 0.5, 0], ["Te", "1g", 0.5, 0, 0.5]], "relaxed_in": "r²SCAN+rVV10", "before_relaxation": {"source": "a calculated one from the Alexandria database", "space_group": "P2/m", "cell": {"a": 7.613, "b": 4.392, "c": 7.651, "beta": 109.3}, "sites": [["La", "2m", 0.2476, 0, 0.7611], ["La", "2n", 0.2382, 0.5, 0.2328], ["As", "1a", 0, 0, 0], ["As", "1f", 0, 0.5, 0.5], ["P", "1e", 0.5, 0.5, 0], ["Te", "1g", 0.5, 0, 0.5]]}}, "values": {"formation_energy_eV_per_atom": -1.859, "energy_above_hull_meV_per_atom": 26, "cohesive_energy_eV_per_atom": 5.49, "band_gap_eV": 0.0, "states_at_fermi_level_per_eV_per_atom": 0.27, "unenhanced_sommerfeld_coefficient_mJ_per_K2_per_mol_of_atoms": 0.63, "density_g_per_cm3": 5.98, "volume_Å3_per_atom": 29.98, "magnetic_order": "none", "formation_energy_with_spin_orbit_eV_per_atom": -1.859, "band_gap_with_spin_orbit_eV": 0.0, "states_at_fermi_level_with_spin_orbit_per_eV_per_atom": 0.27, "dimensions_of_bonding": 3, "is_polar": false, "nearest_neighbours_Å": {"La–As": 3.02, "La–P": 3.08, "La–Te": 3.19}, "neighbours": {"La1": "3 As (1 at 3.02 and 2 at 3.13 Å), 2 P at 3.08 Å and 1 Te at 3.19 Å [LaAs₃P₂Te octahedron]", "La2": "3 As (2 at 3.02 and 1 at 3.14 Å), 1 P at 3.08 Å and 2 Te at 3.20 Å [LaAs₃PTe₂ octahedron, angles 86 to 93°]", "As1": "6 La at 3.02 Å", "As2": "6 La (4 at 3.13 and 2 at 3.14 Å)", "P": "6 La at 3.08 Å", "Te": "6 La (2 at 3.19 and 4 at 3.20 Å)"}, "lowest_mixture_of_other_formulas": [{"formula": "La5As4Te", "space_group": "C2/m", "share_of_atoms": 0.625, "formation_energy_eV_per_atom": -1.876, "structure_is_by_analogy": true}, {"formula": "La3P2Te", "space_group": "P-3m1", "share_of_atoms": 0.375, "formation_energy_eV_per_atom": -1.9, "structure_is_from": "OQMD"}], "energy_above_that_mixture_meV_per_atom": 26}, "notes_on_the_results": {"notes": ["Through its 3 As, 2 P and 1 Te, La1 shares edges with 12 La, and corners with 6 La (La–As/P/Te–La 180°). Through its 3 As, 1 P and 2 Te, La2 shares edges with 12 La, and corners with 6 La (La–As/P/Te–La 180°).", "No lower state came from starting with parallel spins."], "on_the_method": {"known_error": "On compounds with a large volume per atom in our tests, it missed measured formation enthalpies by 0.06 eV per atom and volumes by 1.7% on average. Its competing phases and elements may have used any of our builds. Put on one zero, their energies agreed within 0.13 meV per atom in nine of ten, but about one magnetic run in fifty ended in another state."}}, "run_times": {"relaxation_and_ground_state": ["The learned potential PET-MAD, first guess at the structure, which DFT may not use (8 atoms): 12 s on 4 vCPUs (AMD EPYC).", "r²SCAN+rVV10 single point, 2 runs (8 atoms): 11 s (128 k-points, light settings) and 15 s (36 k-points, spin-polarised) on 4 vCPUs (AMD EPYC).", "r²SCAN+rVV10 single point, 3 runs (8 atoms): from 10 s (128 k-points, spin-polarised, light settings) to 12 s (384 k-points) on 16 vCPUs (AMD EPYC), summing to 33 s.", "r²SCAN+rVV10 relaxation (8 atoms, 144 k-points, 4 steps): 12 s on 16 vCPUs (AMD EPYC).", "r²SCAN+rVV10 single point with band energies (8 atoms, 200 k-points, bands at 265 k-points): 19 s on 16 vCPUs (AMD EPYC).", "r²SCAN+rVV10 single point with density of states (8 atoms, 80 k-points, 640-point k-mesh for the density of states): 10 s on 16 vCPUs (AMD EPYC).", "r²SCAN+rVV10+SOC single point with density of states (8 atoms, 80 k-points, 640-point k-mesh for the density of states): 42 s on 16 vCPUs (AMD EPYC).", "Together these used 33 vCPU-minutes."]}}